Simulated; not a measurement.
{"formula": "Ni2PuO6", "space_group": "Pnnm", "property": "relaxed structure and formation energy", "method": {"name": "r²SCAN+U (U = 2.4 eV on Ni and 1 eV on Pu)", "program": "dft", "known_error": "On 18 oxides and halides of Np and Pu in our tests, each left out of the fit of its elements' energies, it missed measured formation enthalpies by 0.04 eV per atom on average, but, partly against estimated enthalpies, it put some halides 0.05 to 0.27 too low."}, "notes": ["A learned potential took the relaxation's first steps, and DFT finished it. No distortion of lower symmetry was looked for, except any that an order of spins or orbitals brings, so the crystal may be unstable against one.", "The values with spin–orbit coupling rest on a further run, with no atom moved and the spins started along c. All the others leave it out.", "The hull is built from a list of measured and predicted phases of these elements, in the same method. Most of those were relaxed by a learned potential and then loosely by DFT, which in a few left the potential's cell as it was.", "The energies of the metals with a U, and of O₂, F₂ and Cl₂, each have a shift that is fitted to measured formation enthalpies.", "The density takes Pu's mass number as 244.", "The states at the Fermi level are averaged over about 0.1 eV.", "A label such as O1 counts that element's sites, in the structure's order.", "The formation energy is relative to Ni's fitted energy, Pu's fitted energy and O₂'s fitted energy.", "Our list of phases has no other structure of this formula, so none was compared.", "The moments on plutonium are the spins alone, without the orbital moment, which opposes the spin and is usually as large or larger. The real moments on plutonium, and their order, may be quite different, or they may vanish.", "Plutonium has no stable isotope, so this crystal is radioactive.", "The formation energy isn't corrected for spin–orbit coupling.", "r²SCAN+U can choose the wrong magnetic order, or give one to a crystal that really has none."], "caution": "Some of these results are doubtful; see the notes after them.", "structure": {"cell": {"a": 4.54, "b": 5.099, "c": 8.784}, "sites": [["Ni", "4e", 0, 0, 0.1832], ["Pu", "2c", 0, 0.5, 0], ["O", "4g", 0.2143, 0.1725, 0], ["O", "8h", 0.2417, 0.6745, 0.1682]], "relaxed_in": "r²SCAN+U (U = 2.4 eV on Ni and 1 eV on Pu)", "before_relaxation": {"source": "a calculated one from the Alexandria database", "space_group": "Pnnm", "cell": {"a": 4.637, "b": 5.255, "c": 8.822}, "sites": [["Ni", "4e", 0, 0, 0.1831], ["Pu", "2c", 0, 0.5, 0], ["O", "4g", 0.2091, 0.1744, 0], ["O", "8h", 0.2345, 0.6639, 0.1649]]}}, "values": {"formation_energy_eV_per_atom": -1.543, "energy_above_hull_meV_per_atom": 216, "band_gap_eV": 0.0, "states_at_fermi_level_per_eV_per_atom": 0.3, "unenhanced_sommerfeld_coefficient_mJ_per_K2_per_mol_of_atoms": 0.7, "density_g_per_cm3": 7.47, "volume_Å3_per_atom": 11.3, "magnetic_order": "ferromagnetic", "kind_of_order_is_decided_in_this_method": true, "net_moment_μB_per_formula_unit": 4.0, "band_gap_with_spin_orbit_eV": 0.0, "states_at_fermi_level_with_spin_orbit_per_eV_per_atom": 0.32, "dimensions_of_bonding": 3, "is_polar": false, "nearest_neighbours_Å": {"Pu–O": 1.93, "Ni–O": 1.97}, "neighbours": {"Ni": "6 O (2 at 1.97, 2 at 1.99 and 2 at 2.08 Å) [NiO₆ octahedron, angles 78 to 97°]", "Pu": "6 O (2 at 1.93 and 4 at 2.04 Å) [PuO₆ octahedron, angles 84 to 96°]", "O1": "1 Pu at 1.93 Å and 2 Ni at 2.08 Å", "O2": "2 Ni at 1.97 and 1.99 Å and 1 Pu at 2.04 Å"}, "shortest_distances_of_other_pairs_Å": {"Ni–Pu": 3.01, "Ni–Ni": 3.22}, "lowest_mixture_of_other_formulas": [{"formula": "Ni7O8", "space_group": "Fm-3m", "share_of_atoms": 0.476, "formation_energy_eV_per_atom": -1.166, "structure_is_from": "our own calculations"}, {"formula": "PuO2", "space_group": "Fm-3m", "share_of_atoms": 0.333, "formation_energy_eV_per_atom": -3.613, "structure_is_from": "the Materials Project"}, {"formula": "O2", "share_of_atoms": 0.191}], "energy_above_that_mixture_meV_per_atom": 216}, "notes_on_the_results": {"notes": ["Through its 6 O, Ni shares edges with 1 Ni and 2 Pu, and corners with 4 Ni (Ni–O–Ni 131°) and 2 Pu. Through its 6 O, Pu shares edges with 4 Ni, and corners with 4 Ni.", "Occupations of the d and f shells' natural orbitals, out of 1 for each spin, with U = 2.4 eV on Ni and 1 eV on Pu: Ni, majority 0.99 × 3, 0.95, 0.89 and minority 0.99 × 3, 0.22, 0.18; Pu, majority 0.99, 0.57, 0.51, 0.50, 0.32, 0.27, 0.24 and minority 0.42, 0.32, 0.29, 0.19, 0.17, 0.09, 0.01. These 5f orbitals are found without spin–orbit coupling, which would mix them, so the real states are combinations of them.", "The electrons with a U may settle in several states, and this is the lowest that a search found in this cell.", "It has no gap, as the valence and conduction bands overlap, by at least 0.49 eV.", "With spin–orbit coupling it has no gap, as the valence and conduction bands, of both spins together, overlap by at least 0.49 eV. Without it there is none, as they overlap by at least 0.49 eV. The two overlaps come from different k-points, so a change in them needn't all be the coupling's.", "The crystal comes out as a metal with its U, which suits insulators: a U favours moments, and an order of charges or orbitals that would open a gap can be missed."]}, "run_times": {"relaxation_and_ground_state": ["The learned potential PET-OMat, first guess at the structure, which DFT may not use (18 atoms): 10 s on 4 vCPUs (Intel Xeon).", "r²SCAN+U single point, 12 runs (18 atoms): from 29 s (36 k-points, spin-polarised, light settings) to 2.2 min (128 k-points, spin-polarised, light settings) on 4 vCPUs (Intel Xeon), summing to 13 min.", "r²SCAN+U single point, 21 runs (spin-polarised): from 15 s (18 atoms, 144 k-points, light settings) to 7.5 min (36 atoms, 210 k-points) on 16 vCPUs, summing to 24 min.", "r²SCAN+U search for the lowest filling of the orbitals, 2 runs (18 atoms, 18 k-points, spin-polarised, light settings): 30 s to 3.9 min each on 4 vCPUs (Intel Xeon).", "r²SCAN+U relaxation, 3 runs (spin-polarised): from 5.7 min (18 atoms, 180 k-points, 8 steps) to 22 min (36 atoms, 120 k-points, 8 steps) on 16 vCPUs (Intel Xeon), summing to 37 min.", "r²SCAN+U single point with band energies, 5 runs (18 atoms, 432 k-points, spin-polarised): from 68 s (bands at 19 k-points) to 3.5 min (bands at 212 k-points) on 16 vCPUs (Intel Xeon), summing to 11 min.", "r²SCAN+U single point with density of states (18 atoms, 108 k-points, 864-point k-mesh for the density of states, spin-polarised): 22 s on 16 vCPUs (AMD EPYC).", "r²SCAN+U+SOC single point with density of states (18 atoms, 108 k-points, 864-point k-mesh for the density of states): 8.1 min on 16 vCPUs (Intel Xeon).", "r²SCAN+U+SOC single point with band energies (18 atoms, 108 k-points, bands at 21 k-points): 2.9 min on 16 vCPUs (Intel Xeon).", "Together these used 23 vCPU-hours."]}}